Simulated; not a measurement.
{"formula": "AgSbO3", "space_group": "Fd-3m", "property": "infrared spectrum", "method": {"name": "r²SCAN, from the harmonic vibrations at Γ and the Born charges", "program": "dft", "known_error": "In our tests of r²SCAN on 200 measured infrared and Raman lines of 41 crystals, half of the frequencies were within 1.6% and nine in ten within 7%, soft ones worst, but no intensity was compared with a measurement."}, "notes": ["By symmetry, the optical modes are A1g + Eg + 3T2g, seen in Raman spectra alone; 6T1u, seen in infrared spectra alone; and 3A2u + 3Eu + 2T1g + 4T2u, seen in neither.", "The lines are at their harmonic, transverse frequencies, and a negative one is imaginary. Stability away from Γ wasn't calculated. Intensities are areas, averaged over directions and for a mole of the formula as it's written. A relative one has the largest as 100, and is null where symmetry forbids the line. Only the main shares of the kinetic energy are given. A line with no motion named may still stretch bonds.", "The values leave out spin–orbit coupling.", "The remaining notes are on the crystal's structure and ground state.", "r²SCAN puts Cu's and Ag's filled d levels too high, so such a compound's gap is typically 0.8 to 1.5 eV too narrow, and can close.", "With spin–orbit coupling a gap in r²SCAN is usually too narrow, so it needn't be nearer the real one than the gap without."], "caution": "Some of these results are doubtful; see the notes after them.", "values": {"infrared_active_lines": 6, "strongest_line_cm-1": null, "as_calculated_for_the_unstable_structure": {"strongest_line_cm-1": 702, "its_intensity_km_per_mol": 1414, "total_intensity_km_per_mol": 3366, "highest_polar_longitudinal_frequency_cm-1": 776, "lines": [{"frequency_cm-1": -39, "symmetry": "A2u", "relative_intensity": null, "raman_active": false, "kinetic_energy": "Ag 100%"}, {"frequency_cm-1": 25, "symmetry": "T1u", "relative_intensity": 0, "raman_active": false, "kinetic_energy": "Ag 91%"}, {"frequency_cm-1": 72, "symmetry": "Eu", "relative_intensity": null, "raman_active": false, "kinetic_energy": "Ag 87%"}, {"frequency_cm-1": 76, "symmetry": "T2u", "relative_intensity": null, "raman_active": false, "kinetic_energy": "Ag 98%"}, {"frequency_cm-1": 97, "symmetry": "T1u", "relative_intensity": 4, "raman_active": false, "kinetic_energy": "Ag 67%, Sb 26%"}, {"frequency_cm-1": 153, "symmetry": "T2u", "relative_intensity": null, "raman_active": false, "kinetic_energy": "Sb 87%"}, {"frequency_cm-1": 167, "symmetry": "T1g", "relative_intensity": null, "raman_active": false, "kinetic_energy": "O 100%"}, {"frequency_cm-1": 181, "symmetry": "Eu", "relative_intensity": null, "raman_active": false, "kinetic_energy": "Sb 48%, O 39%"}, {"frequency_cm-1": 224, "symmetry": "T1u", "relative_intensity": 37, "raman_active": false, "kinetic_energy": "Sb 63%, O 35%"}, {"frequency_cm-1": 254, "symmetry": "T2g", "relative_intensity": null, "raman_active": true, "kinetic_energy": "O 100%"}, {"frequency_cm-1": 275, "symmetry": "T2u", "relative_intensity": null, "raman_active": false, "kinetic_energy": "O 93%"}, {"frequency_cm-1": 308, "symmetry": "Eg", "relative_intensity": null, "raman_active": true, "kinetic_energy": "O 100%"}, {"frequency_cm-1": 315, "symmetry": "T1u", "relative_intensity": 2, "raman_active": false, "kinetic_energy": "O 87%"}, {"frequency_cm-1": 331, "symmetry": "A2u", "relative_intensity": null, "raman_active": false, "kinetic_energy": "Sb 100%"}, {"frequency_cm-1": 418, "symmetry": "T1u", "relative_intensity": 95, "raman_active": false, "kinetic_energy": "O 58%, Sb 42%", "motion": "stretches Sb–O"}, {"frequency_cm-1": 445, "symmetry": "T2g", "relative_intensity": null, "raman_active": true, "kinetic_energy": "O 100%"}, {"frequency_cm-1": 449, "symmetry": "Eu", "relative_intensity": null, "raman_active": false, "kinetic_energy": "O 57%, Sb 42%", "motion": "stretches Sb–O"}, {"frequency_cm-1": 454, "symmetry": "A2u", "relative_intensity": null, "raman_active": false, "kinetic_energy": "O 100%"}, {"frequency_cm-1": 492, "symmetry": "A1g", "relative_intensity": null, "raman_active": true, "kinetic_energy": "O 100%"}, {"frequency_cm-1": 618, "symmetry": "T1g", "relative_intensity": null, "raman_active": false, "kinetic_energy": "O 100%", "motion": "stretches Sb–O"}, {"frequency_cm-1": 702, "symmetry": "T1u", "relative_intensity": 100, "raman_active": false, "kinetic_energy": "O 93%", "motion": "stretches Sb–O"}, {"frequency_cm-1": 766, "symmetry": "T2u", "relative_intensity": null, "raman_active": false, "kinetic_energy": "O 95%", "motion": "stretches Sb–O"}, {"frequency_cm-1": 824, "symmetry": "T2g", "relative_intensity": null, "raman_active": true, "kinetic_energy": "O 100%", "motion": "stretches Sb–O"}]}}, "structure": {"origin_choice": 2, "cell": {"a": 10.285}, "sites": [["Ag", "16c", 0, 0, 0], ["Sb", "16d", 0.5, 0.5, 0.5], ["O", "48f", 0.4257, 0.125, 0.125]], "relaxed_in": "r²SCAN", "starting_structure": "a measured one from the Crystallography Open Database"}, "ground_state": {"method": "r²SCAN", "program": "dft", "energy_above_hull_meV_per_atom": 0, "magnetic_order": "none"}, "notes_on_the_results": {"notes": ["The second strongest line, at 418 cm⁻¹, is 95% as strong as the strongest, so a small error could make them change places. No line or strength counts as a value, since the structure is unstable.", "The Born charges, as means over directions and each element's atoms, are 1.37 for Ag, 4.97 for Sb and −2.11 for O. A flat surface's strongest phonon polariton, at which the permittivity is −1, lies at 760 cm⁻¹.", "An imaginary frequency means that in r²SCAN the crystal would distort along that vibration. Moving the atoms along the vibration at 39i cm⁻¹ would lower the space group to F-43m."]}, "run_times": {"this_property": ["r²SCAN DFPT Γ-point phonons, permittivity and Born charges with their ground state (20 atoms, 5×5×5 k-mesh, 6×6×6 k-mesh for the field's response in a reduced basis): 6.5 min on 16 vCPUs (AMD EPYC)."]}}